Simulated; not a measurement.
{"formula": "In2CrF5", "space_group": "P-1", "property": "effective masses", "method": {"name": "r²SCAN+U without spin–orbit coupling or phonons, as the bare bands' conductivity masses, averaged over each edge's carriers at 300 K", "program": "The DFT code and BoltzTraP2 26.3.1", "known_error": "We have no test on magnets, whose masses depend strongly on the functional and the U."}, "notes": ["A carrier's mass is the harmonic mean over directions.", "The distance to the next band is the least at one k-point, among the states within 0.1 eV of the edge.", "A density-of-states mass is that of one band with both spins which would hold as many carriers.", "Spin–orbit coupling on its heavy atoms can change the masses markedly.", "The moments are held in their order, which a real crystal may have lost at 300 K. Another order, even of nearly the same energy, can halve or double a heavy mass.", "These masses can depend strongly on the U, and with the same U two codes differed by a quarter in one of our tests. Real carriers in such a crystal may hop as small polarons, which are left out.", "Coordinates of k are in the reciprocal axes of the conventional cell.", "The remaining notes are on the crystal's structure and ground state.", "In our tests on five chlorides and bromides, the gap in r²SCAN with a U was up to 1.5 eV too narrow. We have tested no fluoride, whose gap may be several eV too narrow.", "r²SCAN+U can choose the wrong magnetic order, or give one to a crystal that really has none."], "caution": "Some of these results are doubtful; see the notes after them.", "structure": {"cell": {"a": 5.46, "b": 7.249, "c": 7.869, "alpha": 112.44, "beta": 105.66, "gamma": 99.53}, "sites": [["In", "2i", 0.3159, 0.1091, 0.6674], ["In", "2i", 0.3806, 0.6386, 0.6809], ["Cr", "1a", 0, 0, 0], ["Cr", "1c", 0, 0.5, 0], ["F", "2i", 0.1353, 0.3819, 0.7964], ["F", "2i", 0.1384, 0.773, 0.0149], ["F", "2i", 0.1623, 0.1577, 0.2769], ["F", "2i", 0.3222, 0.1284, 0.982], ["F", "2i", 0.3377, 0.5576, 0.1966]], "relaxed_in": "r²SCAN+U (U = 1 eV on Cr)", "starting_structure": "a guess, made by putting other elements into another crystal's structure, and relaxing or resizing it with learned potentials"}, "values": {"electron_mass_mₑ": 1.7, "electron_masses_by_direction_mₑ": {"at 8° from b": 0.68, "at 23° from [10−1]": 5.8, "at 17° from the normal to the ab plane": 11}, "electron_mass_within_layers_mₑ": 1.2, "electron_density_of_states_mass_mₑ": 1.6, "effective_density_of_conduction_states_at_300_K_per_cm3": 5e+19, "conduction_bottom_at": "Γ", "distance_to_the_next_conduction_band_of_its_spin_eV": 0.28, "distance_to_the_conduction_bottom_of_the_other_spin_eV": 0.7, "hole_mass_mₑ": 0.68, "hole_masses_by_direction_mₑ": {"at 5° from [1−10]": 0.39, "at 13° from [110]": 0.87, "at 6° from the normal to the ab plane": 1.5}, "hole_mass_within_layers_mₑ": 0.54, "hole_density_of_states_mass_mₑ": 0.51, "effective_density_of_valence_states_at_300_K_per_cm3": 9.1e+18, "valence_top_at": "zone-boundary point k = (0, 0, 0.5)", "distance_to_the_next_valence_band_of_its_spin_eV": 1.68, "distance_to_the_valence_top_of_the_other_spin_eV": 0.19}, "ground_state": {"method": "r²SCAN+U", "program": "dft", "energy_above_hull_meV_per_atom": 9, "magnetic_order": "ferromagnetic", "kind_of_order_is_decided_in_this_method": false}, "notes_on_the_results": {"notes": ["The gap of these bands, 0.87 eV, is well under HSE06's, 1.57, but HSE06 can overstate the gaps of such compounds, so either may be the nearer.", "The remaining notes are on the crystal's structure and ground state.", "The magnetic order is undecided, since the lowest states are too close to rank with confidence.", "The gap depends on the order: in r²SCAN+U and on the same k-points, another state, with opposed spins and no net moment, has a gap that is 0.12 eV wider."]}, "run_times": {"this_property": ["r²SCAN+U single point with band energies, 5 runs (16 atoms, 240 k-points, spin-polarised): from 41 s (bands at 106 k-points) to 82 s (bands at 260 k-points) on 16 vCPUs (AMD EPYC), summing to 4.9 min.", "BoltzTraP2, band interpolation and Boltzmann transport (16 atoms, 4 bands, 621 irreducible k-points): 8 s on 4 vCPUs (Intel Xeon).", "Together these used 79 vCPU-minutes."]}}